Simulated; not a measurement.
{"formula": "Zr2AgGa", "space_group": "Fm-3m", "property": "optical response and colour of a metal", "method": {"name": "r²SCAN", "program": "dft", "known_error": "In our tests on 21 metals, its reflectance near 633 nm missed the measured one by 4 percentage points in the median, but by 19 to 28 in copper, TiN and AuAl₂, and in an earlier test by 38 in VN."}, "notes": ["The spectrum is that of independent particles, without local fields or spin–orbit coupling. The free electrons' damping isn't calculated, but taken as 0.1 eV. The transitions between bands are smeared by 0.1 eV, and their lifetimes, which would smooth peaks and dips, are left out.", "A reflectance is a flat surface's at normal incidence, and the colour is that of its mirror reflection in daylight. They and ε are means over polarisations. The film is free-standing and has that mean ε, and the sunlight is AM1.5G. The sphere is far smaller than the wavelength, and a value for a range is a mean over photon energy. The dip is the lowest clear local minimum from 390 to 750 nm, and its place is only rough.", "r²SCAN puts the filled d bands of Ag too high, so any transitions from them begin too low, in a true metal by some tenths of an eV.", "The lowest plasmon is taken as the first energy at which ε₁ rises through zero with an ε₂ under 2, or under 5 if that zero is sharp. The strongest peak of energy loss can lie far higher. Over 8 eV ε₁ often grazes zero, so the plasmon can be many eV wide, and another zero could have counted. Its energy hasn't been tested against measurement."], "structure": {"cell": {"a": 6.776}, "sites": [["Zr", "8c", 0.25, 0.25, 0.25], ["Ag", "4a", 0, 0, 0], ["Ga", "4b", 0.5, 0.5, 0.5]], "relaxed_in": "r²SCAN", "starting_structure": "a calculated one from the Alexandria database"}, "values": {"unscreened_plasma_energy_of_free_electrons_eV": 1.61, "lowest_plasmon_eV": 14.03, "interband_onset_eV": null, "reflectance_percent": {"450 nm": 47, "550 nm": 53, "633 nm": 56, "650 nm": 56}, "permittivity_at_633_nm": {"ε1": 1.1, "ε2": 24}, "dip_in_reflectance": {"wavelength_nm": 400, "reflectance_percent": 43}, "interband_ε2": {"0.5 eV": 49, "0.75 eV": 35, "1 eV": 42, "1.25 eV": 31, "1.5 eV": 24, "2 eV": 23, "3 eV": 12, "5 eV": 7.7}, "colour_CIELAB": {"L*": 78, "a*": 0, "b*": 7, "C*": 7}, "sunlight_absorbed_by_an_opaque_piece_percent": 46, "daylight_through_a_10_nm_film_percent": 24, "absorption_of_a_small_sphere_in_water_um2_per_um3": {"400 to 700 nm": 16, "700 to 1350 nm": 4.6}, "mean_interband_ε2_from_800_to_2500_nm": 35}, "ground_state": {"method": "r²SCAN", "program": "dft", "energy_above_hull_meV_per_atom": 112, "magnetic_order": "none"}, "notes_on_the_results": {"notes": ["The mean ε₁ first rises through zero at 0.11 eV, but with an ε₂ of 202 that is too damped to count as a plasmon. The lowest zero that is sharp, or has little loss, is the plasmon at 14.03 eV.", "Up to 8 eV, the mean ε₂ of the transitions between bands has a local peak of 9.5 at 6.1 eV. It is already over 1 at 0.3 eV, the lowest energy that is looked at, so no onset is given. A clear window, in which it stays under 1 just above the plasmon, is looked for only where the plasmon lies under 5 eV.", "The absorption of a small sphere of it in water has no strong, clear peak between 0.5 and 5 eV, but rises to 56 μm² per μm³ by 5 eV. The sphere's plasmon needs ε₁ near −3.5 and a small ε₂."]}, "run_times": {"this_property": ["r²SCAN single point with independent-particle optics (4 atoms, 9×9×9 k-mesh, 62 bands, k·p interpolation between the k-points): 28 s on 4 vCPUs (Intel Xeon)."]}}